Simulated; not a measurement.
{"formula": "CuAlSeS", "space_group": "I2_12_12_1", "property": "point defect", "of": {"defect": "interstitial H"}, "method": {"name": "HSE06 supercell at one k-point, with the atoms held where r²SCAN left them after a search in PBEsol, and corrected for its size", "program": "VASP 6.6.1, with our DFT code for the band gap and the permittivities, and pydefect 0.10.1 for the correction", "known_error": "Hydrogen's levels were 0.09 eV from measured ones on average in eight semiconductors."}, "notes": ["Charges from +1 to −1 were calculated, in a supercell of 48 atoms whose images lie 10.2 Å apart. There, at one mean-value k-point, away from Γ, VASP relaxed twelve defect structures with PBEsol, and then, with r²SCAN, the best at each charge that the defect held. A relaxation stops, often at its first step in the second functional, once it is predicted to gain under 4 meV more in the first or 8 meV in the second, and that gain is counted. One that runs out of steps may have up to 50 meV left. The size correction (after Kumagai and Oba) uses a static permittivity of 8.3 to 8.6 by axis.", "Only its likeliest places were calculated, so a lower one may have been missed. Only the nearest neighbours are listed, so longer bonds may be left out.", "The remaining notes are on the crystal's structure and ground state.", "r²SCAN puts Cu's and Ag's filled d levels too high, so such a compound's gap is typically 0.6 to 1.1 eV too narrow, and can close."], "caution": "Some of these results are doubtful; see the notes after them.", "values": {"host_band_gap_eV": 2.62, "stable_charges": [1, -1], "transition_levels": [{"charges": "+1/-1", "above_valence_band_eV": 1.07, "below_conduction_band_eV": 1.55}]}, "structure": {"cell": {"a": 5.447, "b": 5.436, "c": 10.765}, "sites": [["Cu", "4c", 0, 0.25, 0.1395], ["Al", "4c", 0, 0.25, 0.6297], ["Se", "4b", 0.25, 0.4978, 0], ["S", "4a", 0.2614, 0, 0.25]], "relaxed_in": "r²SCAN", "starting_structure": "a calculated one from the Materials Project"}, "ground_state": {"method": "r²SCAN", "program": "our DFT code", "energy_above_hull_meV_per_atom": 9, "magnetic_order": "none"}, "notes_on_the_results": {"notes": ["VASP then ran HSE06 on four of the defect's structures and on the perfect cell, with the atoms held. Those are the states that were stable in r²SCAN or might become so, and the hybrid hasn't tested any other charge. The valence-band top is the perfect cell's highest level, moved by r²SCAN's step from its k-point to the true top, and the gap of 2.6 eV is HSE06's by our DFT code.", "As the Fermi level rises through the gap, the defect's charge goes from +1 to −1. (+1/−1) lies 1.07 eV above the valence-band top and 1.55 eV below the conduction-band bottom. It takes more than one electron at once (negative U), and there the charge 0 lies 0.19 eV higher.", "Counting from the valence-band top, the study from r²SCAN's energies, in the same gap, has (+1/0) at 1.07 eV; (0/−1) at 1.13 eV.", "At a charge of +1, it has 1 S at 1.40 Å, and one Cu atom has moved 0.7 Å away from it. At a charge of −1, it has 2 Al at 1.73 Å.", "HSE06 often makes so wide a gap too narrow, by a few tenths of an eV or, in the widest, by over 2 eV, so levels may lie further from one edge or both than is given, and one just inside the true gap may be missed."]}, "run_times": {"this_property": ["Our DFT code, r²SCAN single point (8 atoms, 72 k-points): 6 s on 4 vCPUs (AMD EPYC 9R45).", "Our DFT code, HSE06 single point with band energies (8 atoms, 75 k-points, bands at 3 k-points): 55 s on 16 vCPUs (AMD EPYC).", "Our DFT code, r²SCAN single point with band energies (8 atoms, 128 k-points, bands at 4 k-points): 11 s on 4 vCPUs (AMD EPYC).", "Our DFT code, r²SCAN DFPT Γ-point phonons, permittivity and Born charges with their ground state (8 atoms, 96 k-points, further k-points of its own for the field's response): 32 s on 16 vCPUs (AMD EPYC).", "pydefect, finite-size charge corrections, 18 runs: 2 to 3 s each on 4 vCPUs, summing to 40 s.", "Its runs, timed or not, include those on the perfect crystal, and the semilocal search for the defect's structures."]}}